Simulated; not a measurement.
{"formula": "Cs2Mn(SO4)2·6H2O", "space_group": "P2_1/c", "property": "lattice thermal conductivity", "of": {"temperature_K": 300}, "method": {"name": "the phonons' Boltzmann equation with three-phonon, four-phonon and isotope scattering but none by spins, and wave-like tunnelling between branches, on forces from r²SCAN+U", "program": "The DFT code, phono3py 4.13 and FourPhonon 1.3, with our own scripts for the force constants", "known_error": "In our tests near 300 K, some in PBEsol, crystals that were too anharmonic for this method or had imaginary modes came out at 0.3 to 4 times the measured value."}, "notes": ["The forces are those of the ferromagnetic state that was calculated, at 0 K. Heat that the spins carry is left out, and so is their scattering of phonons. That scattering would lower the lattice's part, above all where the spins are disordered. In our test at 300 K, MnF₂, MnO and MnTe, and NiO and Fe₂O₃ with a U, came out at 0.7 to 1.4 times their measured conductivities, but Cr₂O₃ at 3.4 times.", "Wavevectors q are in the reciprocal axes of the conventional cell.", "The remaining notes are on the crystal's structure and ground state.", "In our tests on oxides of divalent Mn or Ni, the gap in r²SCAN with a U was mostly too narrow, by up to 1.8 eV.", "r²SCAN+U can choose the wrong magnetic order, or give one to a crystal that really has none."], "caution": "Some of these results are doubtful; see the notes after them.", "values": {"conductivity_W_per_m_K": null}, "structure": {"cell": {"a": 6.389, "b": 12.954, "c": 9.385, "beta": 107.09}, "sites": [["Cs", "4e", 0.3546, 0.1439, 0.6327], ["Mn", "2a", 0, 0, 0], ["H", "4e", 0.025, 0.6869, 0.6576], ["H", "4e", 0.0796, 0.6012, 0.7814], ["H", "4e", 0.0897, 0.1314, 0.2425], ["H", "4e", 0.3209, 0.1026, 0.2188], ["H", "4e", 0.3182, 0.6439, 0.5206], ["H", "4e", 0.3444, 0.5659, 0.4015], ["S", "4e", 0.2615, 0.6442, 0.1023], ["O", "4e", 0.0008, 0.1139, 0.8237], ["O", "4e", 0.0614, 0.681, 0.1374], ["O", "4e", 0.1647, 0.1148, 0.1682], ["O", "4e", 0.2012, 0.5783, 0.968], ["O", "4e", 0.3041, 0.5702, 0.4944], ["O", "4e", 0.3983, 0.5825, 0.2299], ["O", "4e", 0.3917, 0.7339, 0.0797]], "relaxed_in": "r²SCAN+U (U = 1.7 eV on Mn)", "starting_structure": "a measured one from the Crystallography Open Database"}, "ground_state": {"method": "r²SCAN+U", "program": "dft", "energy_above_hull_meV_per_atom": 0, "magnetic_order": "ferromagnetic", "kind_of_order_is_decided_in_this_method": false}, "notes_on_the_results": {"notes": ["The conductivity isn't settled, since the calculation gives its phonons a mean width of 17.2% of their frequencies, counting none as over 100%, which is too wide for the method, whose limit is 8%. That width may be the method's error, since the crystal has stiff bonds, with phonons up to 3511 cm⁻¹, and where such bonds swing, as in a molecular ion, this method can overstate four-phonon scattering. Without four-phonon scattering, whose calculated rates are unsure once they are so high, the mean width would be 5.3%. The fitted force constants give no imaginary phonon.", "The solution itself came to 0.97 W/(m K), as a mean over directions. That and the figures below may be far off, and count as no values. In our tests, crystals that were too anharmonic mostly came out at 0.4 to 0.9 times their measured conductivities, but CuI at 4 times. The force constants were fitted to the forces in 70 randomly displaced supercells, with Born charges found by perturbation theory with PBEsol+U, on the crystal as relaxed in that, with a U of 3.9 eV on Mn.", "By direction, the solution came to 0.84 W/(m K) along a, 0.99 along b and 1.10 along c, and its principal values are 0.82, 0.99 and 1.10. The lowest lies 1° from the normal to b and c.", "The heat capacity is 1.88 MJ/(m³ K). In displacements as large as classical thermal motion's, the cubic forces are 17% of the harmonic ones. The strongest bonds set that figure, which says little of a loosely held atom. Over all the modes, most of which carry little heat, the phonons' widths are on average 17.2% of their frequencies, and would be 5.3% without four-phonon scattering. Four-phonon collisions make 39% of the scattering of those that carry the heat.", "Half of the heat is carried by phonons below 25 cm⁻¹, and nine tenths below 122, in a spectrum that reaches 3511 and whose widest gap runs from 1679 to 3341. Half is carried by free paths of over 6.2 nm, in modes that hold 0.42% of the heat capacity. Half is carried by phonons that are faster than 1.4 km/s, and half by those that live longer than 3.9 ps. These medians follow whichever modes still carry the heat, so more scattering can raise them.", "By frequency, in steps of 20 cm⁻¹ from zero, the shares of the heat are 30, 44, 7, 4, 3, 2, 1, 2, 2 and 0%, with 5% above 200. By branch, counted from the lowest at each wavevector, the first 6 carry 22, 30, 10, 3, 9 and 2%, and the other 180 together 23%.", "These are the 8 modes with the largest shares of the heat on this mesh of 75 wavevectors, each with its number of equivalent wavevectors, its frequency, speed and lifetime, and their joint share: branch 2 at q = (0, 0, 1/5), ×2, 16 cm⁻¹, 2.1 km/s, 18 ps, 8.5%; branch 5 at q = (0, 1/3, 0), ×2, 33 cm⁻¹, 3.2 km/s, 4.0 ps, 5.9%; branch 2 at q = (0, 1/3, 0), ×2, 14 cm⁻¹, 1.6 km/s, 16 ps, 5.9%; branch 3 at q = (0, 0, 1/5), ×2, 25 cm⁻¹, 2.8 km/s, 5.9 ps, 4.9%; branch 1 at q = (0, 0, 1/5), ×2, 11 cm⁻¹, 1.4 km/s, 24 ps, 4.9%; branch 1 at q = (0, 1/3, 1/5), ×4, 18 cm⁻¹, 1.7 km/s, 6.6 ps, 4.3%; branch 2 at q = (1/5, 0, −1/5), ×2, 21 cm⁻¹, 1.7 km/s, 7.2 ps, 3.2%; branch 2 at q = (0, 1/3, 1/5), ×4, 23 cm⁻¹, 1.7 km/s, 4.6 ps, 3.0%. The modes nearest Γ also stand for the longer waves that the mesh misses, so their shares, and those of the lowest frequencies, depend on the mesh. The four-phonon rates are sampled at random, so the lifetime and share of a mode that is scattered mostly that way can be far off.", "It would be 20% higher without four-phonon scattering, the same with one isotope of each element, and the same by relaxation times. Tunnelling between modes gives 80% of it, or 0.78 W/(m K), which is left out of the shares of the heat above. Our own correction for the longest sound waves, which phono3py's mesh samples poorly, gives 4% of the conductivity. In grains of 100 nm, whose walls scatter every phonon, it is 0.95 W/(m K), or 98% as much. That includes 0.78 W/(m K) of tunnelling, which was calculated again with the walls' scattering added to the modes' widths. Of the heat in those grains, tunnelling aside, half is carried below 28 cm⁻¹ and nine tenths below 140, and the lowest three branches carry 59%. With tunnelling, the conductivity within such a grain is 0.83 W/(m K) along a, 0.97 along b and 1.06 along c. Tunnelling isn't calculated again for the mean values without four-phonon scattering and with one isotope of each element, but is held at 0.78 W/(m K).", "By the fitted force constants, the lowest optical mode at Γ is 30 cm⁻¹, moving the atoms mostly along a, with 46% of its kinetic energy on Cs, 34% on O and 10% on S; and the lowest mode of the waves that double the cell, at q = (0, 1/2, 0), is 16 cm⁻¹, moving the atoms mostly along a, with 45% of its kinetic energy on Cs and 35% on O. Under 40 cm⁻¹ the fit can be off by tens of cm⁻¹, and can hide a weak instability. A mode can be low because its atoms are heavy, so these shares needn't show which atom is held most loosely.", "At 300 K its phonons are strongly damped. Heat then also shifts their frequencies, which is left out, and can change the value by a third or more. The widths and the four-phonon share may be too high, and the conductivity too low, since the crystal has stiff bonds, with phonons up to 3511 cm⁻¹, and where such bonds swing, as in a molecular ion, this method can overstate four-phonon scattering. Hydrogen's zero-point motion is large, and its effect on the force constants is left out. In our test, r²SCAN gave LiH 1.5 times its measured conductivity, and NaH 3 times a pressed pellet's.", "A separate calculation of its harmonic spectrum, by frozen waves, found no imaginary mode at its own wavevectors.", "The remaining notes are on the crystal's structure and ground state.", "The magnetic order is undecided, since the lowest states are too close to rank with confidence.", "The gap depends on the order: in r²SCAN+U and on the same k-points, another state, with opposed spins and no net moment, has a gap that is 0.07 eV wider."]}, "run_times": {"this_property": ["Drawing of randomly displaced supercells: 16 s on 4 vCPUs (Intel Xeon).", "r²SCAN+U single point, 74 runs (spin-polarised): from 19 s (186 atoms, 2 k-points) to 4.2 min (310 atoms, 4 k-points) on 16 vCPUs, summing to 69 min.", "PBEsol+U single point, 2 runs (62 atoms, spin-polarised): 25 s (12 k-points) and 43 s (48 k-points) on 16 vCPUs (Intel Xeon).", "PBEsol+U relaxation (62 atoms, 12 k-points, spin-polarised, 7 steps): 42 s on 16 vCPUs (Intel Xeon).", "PBEsol+U single point with band energies, 2 runs (62 atoms, 48 k-points, spin-polarised): 65 s (bands at 20 k-points) and 2.7 min (bands at 69 k-points) on 16 vCPUs (Intel Xeon).", "PBEsol+U DFPT permittivity and Born charges with their ground state (62 atoms, 12 k-points, further k-points of its own for the field's response, spin-polarised): 2.7 min on 16 vCPUs (Intel Xeon).", "phono3py and FourPhonon, phonon Boltzmann transport with three-phonon scattering and randomly sampled four-phonon processes, after a fit of force constants to given forces (62 atoms, 75 three-phonon q-points): 30 min on 32 vCPUs (AMD EPYC).", "Together these used 37 vCPU-hours."]}}